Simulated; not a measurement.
{"formula": "Ga0.933Mn0.067Sb", "space_group": "F-43m", "property": "random alloy", "of": {"alloy": "Ga1-xMnxSb", "x": 0.067}, "method": {"name": "r²SCAN+rVV10 on a special quasirandom cell of 60 atoms, at 0 K and without the entropy of mixing", "program": "The DFT code, and icet 4.0 for the arrangement", "known_error": "We have no test on such alloys, and in our tests on eight alloys of two metals, the mixing energy missed the measured or fitted one by 17 meV per atom on average, and by 48 in Cu–Au."}, "notes": ["In our tests two codes' mixing energies differed by up to 1.3 meV per atom, which here would be 0.04 eV in the interaction parameter.", "The cell's spins were started in the ferromagnetic order that was found for MnSb. No other start was tried, so a lower state may exist, and a real alloy's spins may be disordered. The mixing energy is taken from each end member's own lowest state, which for GaSb has no moments.", "In our tests on metals, r²SCAN made strong magnets' moments 14% too large on average, and gave moments to many that have no magnetic order, which can also shift a mixing energy.", "Without a U, r²SCAN's gap in a compound with moments on an open d shell can be several times too narrow, or missing.", "The cell holds only 2 Mn atoms, so it is a rough stand-in for a random alloy.", "The distances are means over each shared site's 4 nearest atoms."], "structure": {"cell": {"a": 6.109}, "sites": [[{"Ga": 0.933, "Mn": 0.067}, "4a", 0, 0, 0], ["Sb", "4c", 0.25, 0.25, 0.25]], "relaxed_in": "r²SCAN+rVV10", "starting_structure": "one between the relaxed GaSb and MnSb, both begun in the structure of GaSb, which is a calculated one from the Materials Project"}, "values": {"mixing_energy_meV_per_atom": 2.9, "interaction_parameter_eV_per_shared_site": 0.092, "formation_energy_eV_per_atom": -0.181, "net_spin_moment_μB_per_atom": 0.14, "mean_sizes_of_spin_moments_in_atomic_spheres_μB": {"Mn": 4.1}, "density_g_per_cm3": 5.55, "volume_Å3_per_atom": 28.5, "volume_above_vegards_law_percent": 0.1, "mean_nearest_neighbour_distances_Å": {"Ga–Sb": 2.64, "Mn–Sb": 2.67}}, "ground_state": {"method": "r²SCAN+rVV10", "program": "dft", "energy_above_hull_meV_per_atom": 28}, "notes_on_the_results": {"notes": ["The cell has no gap in r²SCAN+rVV10, so HSE06 wasn't run.", "Among measured and predicted phases the hull is of GaSb (F-43m) and MnSb (P6_3/mmc), and lies 25 meV per atom below the end members in this structure, from which the mixing energy is taken.", "The mixing energy takes the end members on their usual meshes, and would be 4.2 meV per atom with them on the cell's own k-points. In our tests on small cells of metals, the k-points left errors of up to 4 meV per atom in the mixing energy.", "The structure is the supercell's average, in GaSb's symmetry, and the atoms lie up to 0.09 Å from its sites. A learned potential took the relaxation's first steps, and DFT finished it.", "The formation energy is relative to α-Ga, antiferromagnetic δ-Mn (lower in r²SCAN+rVV10 than its usual form) and rhombohedral Sb."]}, "run_times": {"this_property": ["r²SCAN+rVV10 single point, 3 runs (2 atoms): from 3 s (6×6×6 k-mesh, spin-polarised) to 5 s (9×9×9 k-mesh) on 4 vCPUs, summing to 11 s.", "r²SCAN+rVV10 relaxation (2 atoms, 7×7×7 k-mesh, 4 steps): 5 s on 4 vCPUs (Intel Xeon 6975P-C).", "r²SCAN+rVV10 single point with band energies, 2 runs (2 atoms, 7×7×7 k-mesh): 3 s (bands at 9 k-points) and 4 s (bands at 83 k-points) on 4 vCPUs.", "r²SCAN+rVV10+SOC single point with band energies, 2 runs (2 atoms, 6×6×6 k-mesh): 4 s (with a search for the band edges over many further k-points) and 5 s (bands at 8 k-points) on 4 vCPUs.", "The learned potential PET-OMat, first guess at the structure, which DFT may not use (2 atoms): 7 s on 4 vCPUs (AMD EPYC).", "r²SCAN+rVV10 single point, 8 runs: from 5 s (2 atoms, 6×6×6 k-mesh, spin-polarised) to 52 s (2 atoms, 1,920 k-points, spin-polarised) on 4 vCPUs, summing to 2.3 min.", "r²SCAN+rVV10 single point, 3 runs (spin-polarised): from 8 s (8 atoms, 256 k-points, light settings) to 8.3 min (60 atoms, 4×4×4 k-mesh) on 16 vCPUs (AMD EPYC), summing to 8.6 min.", "r²SCAN+rVV10 relaxation, 2 runs (2 atoms, spin-polarised): 10 s (8×8×8 k-mesh, 5 steps) and 14 s (12×12×12 k-mesh, 4 steps) on 4 vCPUs (AMD EPYC).", "r²SCAN+rVV10 relaxation, 7 runs (spin-polarised): from 6 s (4 atoms, 432 k-points, 2 steps) to 7.2 min (60 atoms, 3×3×3 k-mesh, 4 steps) on 16 vCPUs (AMD EPYC), summing to 8.3 min.", "r²SCAN+rVV10 single point with band energies, 3 runs (2 atoms, 15×15×15 k-mesh, spin-polarised): from 13 s (bands at 25 k-points) to 16 s (bands at 132 k-points) on 4 vCPUs (Intel Xeon), summing to 42 s.", "The learned potential PET-OMat, relaxations of the shaken end members, with the choice of their supercell (60 atoms): 32 s on 4 vCPUs (AMD EPYC).", "icet and the learned potential PET-OMat, search for a special quasirandom structure, and its relaxation to start DFT from (60 atoms): 24 s on 4 vCPUs (AMD EPYC).", "Together these used 4.9 vCPU-hours.", "Of these, the runs added for a random alloy's supercell (methods run: r²SCAN+rVV10, a learned potential) used 4.8 vCPU-hours.", "A calculation may also rest on runs that weren't added for it.", "Its runs, timed or not, include those on its pure end members."]}}